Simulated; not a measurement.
{"formula": "Cs3(HSeO4)(SeO4)", "space_group": "P2_1/m", "property": "relaxed structure and formation energy", "method": {"name": "r²SCAN", "program": "dft", "known_error": "On oxides and halides in our tests, it missed measured formation enthalpies by 0.07 eV per atom and volumes by 1% on average. Its competing phases and elements may have used any of our builds. Put on one zero, their energies agreed within 0.13 meV per atom in nine of ten, but about one magnetic run in fifty ended in another state."}, "notes": ["A learned potential took the relaxation's first steps, and DFT finished it. No distortion of lower symmetry was looked for, except any that an order of spins or orbitals brings, so the crystal may be unstable against one.", "The hull is built from a list of measured and predicted phases of these elements, in the same method. Most of those were relaxed by a learned potential and then loosely by DFT, which in a few left the potential's cell as it was.", "A label such as Cs1 counts that element's sites, in the structure's order.", "The formation energy is relative to bcc Cs, H₂ molecules, trigonal Se and O₂ molecules.", "The gap in r²SCAN is typically 20 to 30% too narrow, by our tests."], "structure": {"cell": {"a": 8.466, "b": 6.386, "c": 10.908, "beta": 112.08}, "sites": [["Cs", "2e", 0.0025, 0.25, 0.236], ["Cs", "2e", 0.3883, 0.25, 0.0514], ["Cs", "2e", 0.6036, 0.25, 0.4471], ["H", "2e", 0.998, 0.25, 0.7259], ["Se", "2e", 0.2356, 0.25, 0.6767], ["Se", "2e", 0.7621, 0.25, 0.8209], ["O", "2e", 0.0154, 0.25, 0.6365], ["O", "2e", 0.2568, 0.25, 0.5348], ["O", "2e", 0.725, 0.25, 0.958], ["O", "2e", 0.973, 0.25, 0.857], ["O", "4f", 0.3041, 0.037, 0.7629], ["O", "4f", 0.3158, 0.5382, 0.2672]], "relaxed_in": "r²SCAN", "before_relaxation": {"source": "a measured one, of the deuterated compound, from the Crystallography Open Database", "space_group": "P2_1/m", "cell": {"a": 8.367, "b": 6.331, "c": 10.795, "beta": 112.21}, "sites": [["Cs", "2e", 0.0024, 0.25, 0.2385], ["Cs", "2e", 0.3885, 0.25, 0.0512], ["Cs", "2e", 0.5999, 0.25, 0.4465], ["H", "2e", 0.9959, 0.25, 0.7248], ["Se", "2e", 0.2351, 0.25, 0.675], ["Se", "2e", 0.7626, 0.25, 0.8222], ["O", "2e", 0.0161, 0.25, 0.6374], ["O", "2e", 0.2546, 0.25, 0.5316], ["O", "2e", 0.7201, 0.25, 0.9586], ["O", "2e", 0.9762, 0.25, 0.8601], ["O", "4f", 0.304, 0.0371, 0.7621], ["O", "4f", 0.3174, 0.5356, 0.2666]]}}, "values": {"formation_energy_eV_per_atom": -1.389, "energy_above_hull_meV_per_atom": 0, "cohesive_energy_eV_per_atom": 3.69, "band_gap_eV": 4.57, "gap_is_direct": false, "least_direct_gap_eV": 4.6, "density_g_per_cm3": 4.17, "volume_Å3_per_atom": 19.52, "magnetic_order": "none", "dimensions_of_bonding": 3, "is_polar": false, "nearest_neighbours_Å": {"H–O": 1.04, "Se–O": 1.62, "Cs–O": 3.06}, "neighbours": {"Cs1, Cs2 and Cs3": "10 O at 3.06 to 3.51 Å [more O from 4.05 Å]", "H": "1 O at 1.04 Å, facing 1 O at 1.52 Å (O–H···O 180°)", "Se1 and Se2": "4 O at 1.62 to 1.75 Å [SeO₄ tetrahedron, angles 105 to 114°]", "O1": "1 H at 1.04 Å, 1 Se at 1.75 Å and 3 Cs (1 at 3.32 and 2 at 3.51 Å)", "O2, O3, O5 and O6": "1 Se at 1.62 to 1.65 Å and 4 Cs at 3.06 to 3.41 Å", "O4": "1 H at 1.52 Å (bonded to another atom), 1 Se at 1.68 Å and 3 Cs (1 at 3.35 and 2 at 3.38 Å)"}, "shortest_distances_of_other_pairs_Å": {"Cs–Se": 3.78}, "lowest_mixture_of_other_formulas": [{"formula": "Cs2SeO4", "space_group": "Pnma", "share_of_atoms": 0.5, "formation_energy_eV_per_atom": -1.561, "structure_is_from": "the Materials Project"}, {"formula": "CsHSeO4", "space_group": "P2_1/c", "share_of_atoms": 0.5, "formation_energy_eV_per_atom": -1.202, "structure_is_from": "the Materials Project"}], "energy_above_that_mixture_meV_per_atom": -7}, "measured": ["Measured at an unlisted temperature: a = 8.367 Å, b = 6.331 Å, c = 10.795 Å and β = 112.21° (Belushkin et al., Kristallografiya 38, 63, 1993; COD 1535130). That crystal had deuterium in place of hydrogen. The relaxed volume is 3.2% larger. In the measured cell, the relaxed fractional coordinates put every atom within 0.05 Å of its measured place.", "Measured: volume 18.88 Å³/atom (diffraction)."], "notes_on_the_results": {"notes": ["Another structure of this formula, one from the Materials Project in space group Cm, lies 1 meV per atom above the crystal, which counts as a tie, and has nearly the same volume.", "The relaxed crystal is itself among the listed phases, one from the Materials Project, and the Materials Project or the COD lists a sample in its space group.", "No moments survive from a start with parallel spins.", "The band gap is indirect, from the zone-boundary point k = (0, 0.5, 0) to Γ. The least direct gap lies at Γ. Here k is in the reciprocal axes of the conventional cell."]}, "run_times": {"relaxation_and_ground_state": ["The learned potential PET-MAD, first guess at the structure, which DFT may not use (28 atoms): 24 s on 4 vCPUs (Intel Xeon).", "r²SCAN single point, 2 runs (28 atoms): 7 s (18 k-points, spin-polarised) and 12 s (72 k-points) on 16 vCPUs (AMD EPYC).", "r²SCAN relaxation (28 atoms, 18 k-points, 6 steps): 12 s on 16 vCPUs (AMD EPYC).", "r²SCAN single point with band energies, 2 runs (28 atoms, 18 k-points): 15 s (bands at 61 k-points) and 15 s (bands at 30 k-points) on 16 vCPUs (AMD EPYC).", "Together these used 18 vCPU-minutes."]}}